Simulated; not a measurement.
{"series": "Core levels after a step on several surfaces: Si₂Cl₆ binds at X–H and loses Cl as HCl", "what_changes": "the surface", "about": "These values are gathered from the members' own records, and the series may have further members that aren't given here. A pair of members is compared in the methods that have both. The methods disagree on it if two put it in opposite orders, each by more than any stated margin, and it's otherwise too close to tell if one is within that margin. Signs are counted likewise. A percentage is null where the mean size is within the margin. Agreement between methods doesn't show that they're right.", "quantities": [{"quantity": "Si 2p3/2 binding energy from the clean face's vacuum level, in eV", "methods_and_checks": ["Plane-wave PAW DFT in VASP 6.6.1, as the difference of total energies with and without a core hole, corrected on a surface for the hole's periodic images. Each functional takes the same structure, which r²SCAN+rVV10 in our DFT code relaxed, mostly from a learned potential's proposal. Each element's binding energies are tied to one measured line, so the functionals' agreement on their size shows little, and it's their changes between members that test them. The runs have a frozen core, and on our test molecules r²SCAN's 2p shifts of Al, Si, P and S were on average 6 to 7% larger than all-electron PySCF's, by up to 0.6 eV, and some metals' were off by as large a share or more. A small shift whose initial- and final-state parts nearly cancel can be off by a larger one. A member with unlike atoms of an element gives the sort that its note names. Unless the quantity names an element, that atom can be of another element from one member to the next, as the one that binds comes first. Outside metals each face has its own zero, its vacuum level, so a change of binding energy between faces includes that of their potentials, and spectra wouldn't show it as it stands. Members can differ in their site and coverage, and their own records have the known errors."], "members": [{"member": "AlN(10-10), with one OH on each top Al and one H on each top N", "note": "2p3/2 of Si in Cl5Si2, bonded to 2 Cl and Si, and to O of the surface; its sort is unchecked against measurements", "r²SCAN": 107.44, "HSE06": 107.56, "PBEsol": 107.24}, {"member": "GaAs(110), with one OH on each top Ga and one H on each top As", "note": "2p3/2 of Si in Cl5Si2, bonded to 2 Cl and Si, and to O of the surface; its sort is unchecked against measurements", "r²SCAN": 107.28, "HSE06": 107.41, "PBEsol": 107.12}, {"member": "GaN(0001), with OH on three in four of the top Ga atoms and H₂O on the rest", "note": "2p3/2 of Si in Cl5Si2, bonded to 2 Cl and Si, and to O of the surface; its own record has a doubt; its sort is unchecked against measurements", "r²SCAN": 107.16, "HSE06": 107.3, "PBEsol": 107.0}, {"member": "Ge(100)-(2×1), with one H on each dimer atom", "note": "2p3/2 of Si in Cl5Si2, bonded to 2 Cl and Si, and to Ge of the surface; its sort is unchecked against measurements", "r²SCAN": 106.24, "HSE06": 106.34, "PBEsol": 106.15}, {"member": "Ge(100)-(2×1), with one OH and one H on each dimer, and every OH on the same side of the row", "note": "2p3/2 of Si in Cl5Si2, bonded to 2 Cl and Si, and to O of the surface; its sort is unchecked against measurements", "r²SCAN": 107.26, "HSE06": 107.39, "PBEsol": 107.09}, {"member": "Si(100)-(2×1), with one H on each dimer atom", "note": "2p3/2 of Si in Cl5Si2, bonded to 2 Cl and Si, and to Si of the surface; its sort is unchecked against measurements", "r²SCAN": 106.29, "HSE06": 106.39, "PBEsol": 106.21}, {"member": "Si₀.₅Ge₀.₅(100), with OH on each dimer's Si and H on its Ge, on alternate sides of the row", "note": "2p3/2 of Si in Cl5Si2, bonded to 2 Cl and Si, and to O of the surface; its sort is unchecked against measurements", "r²SCAN": 107.33, "HSE06": 107.45, "PBEsol": 107.15}, {"member": "Si₀.₅Ge₀.₅(100)-(2×1), with one H on each dimer atom", "note": "2p3/2 of Si in Cl5Si2, bonded to 2 Cl and Si, and to Si of the surface; its sort is unchecked against measurements", "r²SCAN": 106.24, "HSE06": 106.35, "PBEsol": 106.16}, {"member": "amorphous Al₂O₃ with 7.2 OH per nm²", "note": "2p3/2 of Si in Cl5Si2, bonded to 2 Cl and Si, and to O of the surface; its own record has a doubt; its sort is unchecked against measurements", "r²SCAN": 107.35, "HSE06": 107.46, "PBEsol": 107.16}, {"member": "amorphous InGaZnO₄ with 6.9 OH per nm²", "note": "2p3/2 of Si in Cl5Si2, bonded to 2 Cl and Si, and to O of the surface; its sort is unchecked against measurements", "r²SCAN": 107.41, "HSE06": 107.57, "PBEsol": 107.2}, {"member": "amorphous SiO₂ with 4.1 OH per nm²", "note": "2p3/2 of Si in Cl5Si2, bonded to 2 Cl and Si, and to O of the surface; its sort is unchecked against measurements", "r²SCAN": 108.57, "HSE06": 108.68, "PBEsol": 108.39}, {"member": "hydroxylated anatase TiO₂(001), with 4.7 terminal OH per nm²", "note": "2p3/2 of Si in Cl5Si2, bonded to 2 Cl and Si, and to O of the surface; its own record has a doubt; its sort is unchecked against measurements", "r²SCAN": 107.75, "HSE06": 107.89, "PBEsol": 107.59}, {"member": "hydroxylated bixbyite In₂O₃(111), with 3.4 bridging OH per nm²", "note": "2p3/2 of Si in Cl5Si2, bonded to 2 Cl and Si, and to 2 O of the surface; its own record has a doubt; its sort is unchecked against measurements", "r²SCAN": 106.62, "HSE06": 106.71, "PBEsol": 106.47}, {"member": "hydroxylated hexagonal La₂O₃(0001), with 10.0 OH per nm²", "note": "2p3/2 of Si in Cl5Si2, bonded to 2 Cl and Si, and to O of the surface; its own record has a doubt; its sort is unchecked against measurements. Its energy was slow to settle, as La₂O₃'s is without a hole too.", "r²SCAN": 105.44, "HSE06": 105.56, "PBEsol": 105.34}, {"member": "hydroxylated monoclinic HfO₂(-111), with 2.3 terminal OH and 2.3 bridging OH per nm²", "note": "2p3/2 of Si in Cl5Si2, bonded to 2 Cl and Si, and to 2 O of the surface; its own record has a doubt; its sort is unchecked against measurements", "r²SCAN": 106.85, "HSE06": 106.99, "PBEsol": 106.69}, {"member": "hydroxylated monoclinic HfO₂(001), with 7.6 bridging OH per nm²", "note": "2p3/2 of Si in Cl5Si2, bonded to 2 Cl and Si, and to 3 O of the surface; its own record has a doubt; its sort is unchecked against measurements", "r²SCAN": 107.2, "HSE06": 107.34, "PBEsol": 107.02}, {"member": "hydroxylated rutile SnO₂(110), with 4.7 terminal OH and 4.7 bridging OH per nm²", "note": "2p3/2 of Si in Cl5Si2, bonded to 2 Cl and Si, and to O of the surface; its sort is unchecked against measurements", "r²SCAN": 107.43, "HSE06": 107.56, "PBEsol": 107.22}, {"member": "hydroxylated wurtzite ZnO(10-10), with 3.0 terminal OH, 3.0 bridging OH and 3.0 H₂O per nm²", "note": "2p3/2 of Si in Cl5Si2, bonded to 2 Cl and Si, and to O of the surface; its sort is unchecked against measurements", "r²SCAN": 107.03, "HSE06": 107.2, "PBEsol": 106.83}, {"member": "hydroxylated α-Al₂O₃(0001), with 15.3 bridging OH per nm²", "note": "2p3/2 of Si in Cl5Si2, bonded to 2 Cl and Si, and to 3 O of the surface; its own record has a doubt; its sort is unchecked against measurements", "r²SCAN": 106.33, "HSE06": 106.44, "PBEsol": 106.16}, {"member": "hydroxylated β-Ga₂O₃(010), with 5.8 terminal OH and 5.8 bridging OH per nm²", "note": "2p3/2 of Si in Cl5Si2, bonded to 2 Cl and Si, and to 2 O of the surface; its sort is unchecked against measurements", "r²SCAN": 107.34, "HSE06": 107.49, "PBEsol": 107.16}, {"member": "zinc-blende ZnS(110), with one H₂S for each top Zn, a third of them split into SH and H", "note": "2p3/2 of Si in Cl5Si2, bonded to 2 Cl and Si, and to S of the surface; its sort is unchecked against measurements", "r²SCAN": 106.97, "HSE06": 107.09, "PBEsol": 106.83}, {"member": "α-cristobalite SiO₂(101) with 4.9 NH₂ per nm²", "note": "2p3/2 of Si in Cl5Si2, bonded to 2 Cl and Si, and to N of the surface; its sort is unchecked against measurements", "r²SCAN": 107.07, "HSE06": 107.18, "PBEsol": 106.92}, {"member": "α-cristobalite SiO₂(101) with 4.9 single silanols per nm²", "note": "2p3/2 of Si in Cl5Si2, bonded to 2 Cl and Si, and to O of the surface; its own record has a doubt; its sort is unchecked against measurements", "r²SCAN": 108.66, "HSE06": 108.77, "PBEsol": 108.49}, {"member": "α-quartz SiO₂(0001) with 9.7 geminal silanols per nm²", "note": "2p3/2 of Si in Cl5Si2, bonded to 2 Cl and Si, and to O of the surface; its sort is unchecked against measurements", "r²SCAN": 108.57, "HSE06": 108.68, "PBEsol": 108.4}, {"member": "β-Si₃N₄(0001) with 6.0 NH₂ and 6.0 NH per nm²", "note": "2p3/2 of Si in Cl5Si2, bonded to 2 Cl and Si, and to N of the surface; its own record has a doubt; its sort is unchecked against measurements", "r²SCAN": 106.61, "HSE06": 106.72, "PBEsol": 106.47}], "agreement": {"margin": 0.1, "all methods": {"on_each_member's_sign": {"agree": 25, "disagree": 0}, "on_each_pair's_order": {"agree": 255, "disagree": 0, "too_close_to_tell": 45}}, "HSE06 against r²SCAN": {"on_each_member's_sign": {"agree": 25, "disagree": 0}, "on_each_pair's_order": {"agree": 259, "disagree": 0, "too_close_to_tell": 41}, "mean_difference": 0.123, "mean_absolute_difference_as_percent_of_the_mean_size": 0.1, "mean_absolute_difference_in_changes_between_members_as_percent_of_their_mean_size": 2.6}, "PBEsol against r²SCAN": {"on_each_member's_sign": {"agree": 25, "disagree": 0}, "on_each_pair's_order": {"agree": 257, "disagree": 0, "too_close_to_tell": 43}, "mean_difference": -0.159, "mean_absolute_difference_as_percent_of_the_mean_size": 0.1, "mean_absolute_difference_in_changes_between_members_as_percent_of_their_mean_size": 4.9}}}, {"quantity": "Cl 2p3/2 binding energy from the clean face's vacuum level, in eV", "methods_and_checks": ["Plane-wave PAW DFT in VASP 6.6.1, as the difference of total energies with and without a core hole, corrected on a surface for the hole's periodic images. Each functional takes the same structure, which r²SCAN+rVV10 in our DFT code relaxed, mostly from a learned potential's proposal. Each element's binding energies are tied to one measured line, so the functionals' agreement on their size shows little, and it's their changes between members that test them. The runs have a frozen core, and on our test molecules r²SCAN's 2p shifts of Al, Si, P and S were on average 6 to 7% larger than all-electron PySCF's, by up to 0.6 eV, and some metals' were off by as large a share or more. A small shift whose initial- and final-state parts nearly cancel can be off by a larger one. A member with unlike atoms of an element gives the sort that its note names. Unless the quantity names an element, that atom can be of another element from one member to the next, as the one that binds comes first. Outside metals each face has its own zero, its vacuum level, so a change of binding energy between faces includes that of their potentials, and spectra wouldn't show it as it stands. Members can differ in their site and coverage, and their own records have the known errors."], "members": [{"member": "AlN(10-10), with one OH on each top Al and one H on each top N", "note": "2p3/2 of Cl in Cl5Si2, bonded to Si; its sort is unchecked against measurements", "r²SCAN": 204.83, "HSE06": 204.84, "PBEsol": 204.74}, {"member": "GaAs(110), with one OH on each top Ga and one H on each top As", "note": "2p3/2 of Cl in Cl5Si2, bonded to Si; its sort is unchecked against measurements", "r²SCAN": 205.29, "HSE06": 205.31, "PBEsol": 205.21}, {"member": "GaN(0001), with OH on three in four of the top Ga atoms and H₂O on the rest", "note": "2p3/2 of Cl in Cl5Si2, bonded to Si; its own record has a doubt; its sort is unchecked against measurements", "r²SCAN": 204.71, "HSE06": 204.73, "PBEsol": 204.64}, {"member": "Ge(100)-(2×1), with one H on each dimer atom", "note": "2p3/2 of Cl in Cl5Si2, bonded to Si; its sort is unchecked against measurements", "r²SCAN": 204.91, "HSE06": 204.9, "PBEsol": 204.8}, {"member": "Ge(100)-(2×1), with one OH and one H on each dimer, and every OH on the same side of the row", "note": "2p3/2 of Cl in Cl5Si2, bonded to Si; its sort is unchecked against measurements", "r²SCAN": 205.31, "HSE06": 205.32, "PBEsol": 205.23}, {"member": "Si(100)-(2×1), with one H on each dimer atom", "note": "2p3/2 of Cl in Cl5Si2, bonded to Si; its sort is unchecked against measurements", "r²SCAN": 204.91, "HSE06": 204.91, "PBEsol": 204.82}, {"member": "Si₀.₅Ge₀.₅(100), with OH on each dimer's Si and H on its Ge, on alternate sides of the row", "note": "2p3/2 of Cl in Cl5Si2, bonded to Si; its sort is unchecked against measurements", "r²SCAN": 204.88, "HSE06": 204.89, "PBEsol": 204.8}, {"member": "Si₀.₅Ge₀.₅(100)-(2×1), with one H on each dimer atom", "note": "2p3/2 of Cl in Cl5Si2, bonded to Si; its sort is unchecked against measurements", "r²SCAN": 204.9, "HSE06": 204.9, "PBEsol": 204.81}, {"member": "amorphous Al₂O₃ with 7.2 OH per nm²", "note": "2p3/2 of Cl in Cl5Si2, bonded to Si; its own record has a doubt; its sort is unchecked against measurements", "r²SCAN": 205.28, "HSE06": 205.29, "PBEsol": 205.18}, {"member": "amorphous InGaZnO₄ with 6.9 OH per nm²", "note": "2p3/2 of Cl in Cl5Si2, bonded to Si; its sort is unchecked against measurements", "r²SCAN": 205.11, "HSE06": 205.15, "PBEsol": 205.01}, {"member": "amorphous SiO₂ with 4.1 OH per nm²", "note": "2p3/2 of Cl in Cl5Si2, bonded to Si; its sort is unchecked against measurements", "r²SCAN": 205.85, "HSE06": 205.84, "PBEsol": 205.77}, {"member": "hydroxylated anatase TiO₂(001), with 4.7 terminal OH per nm²", "note": "2p3/2 of Cl in Cl5Si2, bonded to Si; its own record has a doubt; its sort is unchecked against measurements", "r²SCAN": 205.32, "HSE06": 205.34, "PBEsol": 205.26}, {"member": "hydroxylated bixbyite In₂O₃(111), with 3.4 bridging OH per nm²", "note": "2p3/2 of Cl in Cl5Si2, bonded to Si; the mean of 1 at 202.63 and 4 at 204.08 in r²SCAN; its own record has a doubt; its sort is unchecked against measurements", "r²SCAN": 203.79, "HSE06": 203.76, "PBEsol": 203.76}, {"member": "hydroxylated hexagonal La₂O₃(0001), with 10.0 OH per nm²", "note": "2p3/2 of Cl in Cl5Si2, bonded to Si; the mean of 1 at 201.88 and 4 at 203.10 in r²SCAN; its own record has a doubt; its sort is unchecked against measurements. At least one line's energy was slow to settle, as La₂O₃'s is without a hole too.", "r²SCAN": 202.86, "HSE06": 202.86, "PBEsol": 202.85}, {"member": "hydroxylated monoclinic HfO₂(-111), with 2.3 terminal OH and 2.3 bridging OH per nm²", "note": "2p3/2 of Cl in Cl5Si2, bonded to Si, and to Hf of the surface; its own record has a doubt; its sort is unchecked against measurements", "r²SCAN": 204.04, "HSE06": 204.05, "PBEsol": 204.02}, {"member": "hydroxylated monoclinic HfO₂(001), with 7.6 bridging OH per nm²", "note": "2p3/2 of Cl in Cl5Si2, bonded to Si, and to Hf of the surface; the mean of 1 at 203.92 and 1 at 204.66 in r²SCAN; its own record has a doubt; its sort is unchecked against measurements", "r²SCAN": 204.29, "HSE06": 204.3, "PBEsol": 204.26}, {"member": "hydroxylated rutile SnO₂(110), with 4.7 terminal OH and 4.7 bridging OH per nm²", "note": "2p3/2 of Cl in Cl5Si2, bonded to Si; its sort is unchecked against measurements", "r²SCAN": 205.26, "HSE06": 205.28, "PBEsol": 205.13}, {"member": "hydroxylated wurtzite ZnO(10-10), with 3.0 terminal OH, 3.0 bridging OH and 3.0 H₂O per nm²", "note": "2p3/2 of Cl in Cl5Si2, bonded to Si; its sort is unchecked against measurements", "r²SCAN": 204.99, "HSE06": 205.05, "PBEsol": 204.85}, {"member": "hydroxylated α-Al₂O₃(0001), with 15.3 bridging OH per nm²", "note": "2p3/2 of Cl in Cl5Si2, bonded to Si; the mean of 3 at 202.45 and 2 at 203.34 in r²SCAN; its own record has a doubt; its sort is unchecked against measurements", "r²SCAN": 202.81, "HSE06": 202.76, "PBEsol": 202.83}, {"member": "hydroxylated β-Ga₂O₃(010), with 5.8 terminal OH and 5.8 bridging OH per nm²", "note": "2p3/2 of Cl in Cl5Si2, bonded to Si; the mean of 1 at 203.34 and 4 at 204.99 in r²SCAN; its sort is unchecked against measurements", "r²SCAN": 204.66, "HSE06": 204.68, "PBEsol": 204.6}, {"member": "zinc-blende ZnS(110), with one H₂S for each top Zn, a third of them split into SH and H", "note": "2p3/2 of Cl in Cl5Si2, bonded to Si; its sort is unchecked against measurements", "r²SCAN": 204.79, "HSE06": 204.79, "PBEsol": 204.72}, {"member": "α-cristobalite SiO₂(101) with 4.9 NH₂ per nm²", "note": "2p3/2 of Cl in Cl5Si2, bonded to Si; its sort is unchecked against measurements", "r²SCAN": 204.91, "HSE06": 204.92, "PBEsol": 204.83}, {"member": "α-cristobalite SiO₂(101) with 4.9 single silanols per nm²", "note": "2p3/2 of Cl in Cl5Si2, bonded to Si; its own record has a doubt; its sort is unchecked against measurements", "r²SCAN": 206.04, "HSE06": 206.04, "PBEsol": 205.97}, {"member": "α-quartz SiO₂(0001) with 9.7 geminal silanols per nm²", "note": "2p3/2 of Cl in Cl5Si2, bonded to Si; its sort is unchecked against measurements", "r²SCAN": 205.96, "HSE06": 205.97, "PBEsol": 205.89}, {"member": "β-Si₃N₄(0001) with 6.0 NH₂ and 6.0 NH per nm²", "note": "2p3/2 of Cl in Cl5Si2, bonded to Si; its own record has a doubt; its sort is unchecked against measurements", "r²SCAN": 204.73, "HSE06": 204.73, "PBEsol": 204.67}], "agreement": {"margin": 0.1, "all methods": {"on_each_member's_sign": {"agree": 25, "disagree": 0}, "on_each_pair's_order": {"agree": 255, "disagree": 0, "too_close_to_tell": 45}}, "HSE06 against r²SCAN": {"on_each_member's_sign": {"agree": 25, "disagree": 0}, "on_each_pair's_order": {"agree": 260, "disagree": 0, "too_close_to_tell": 40}, "mean_difference": 0.0072, "mean_absolute_difference_as_percent_of_the_mean_size": 0.0, "mean_absolute_difference_in_changes_between_members_as_percent_of_their_mean_size": 2.6}, "PBEsol against r²SCAN": {"on_each_member's_sign": {"agree": 25, "disagree": 0}, "on_each_pair's_order": {"agree": 256, "disagree": 0, "too_close_to_tell": 44}, "mean_difference": -0.0712, "mean_absolute_difference_as_percent_of_the_mean_size": 0.0, "mean_absolute_difference_in_changes_between_members_as_percent_of_their_mean_size": 4.8}}}, {"quantity": "shift from the substrate's own line, of a surface atom that the species has changed, in eV", "methods_and_checks": ["Plane-wave PAW DFT in VASP 6.6.1, as the difference of total energies with and without a core hole, corrected on a surface for the hole's periodic images. Each functional takes the same structure, which r²SCAN+rVV10 in our DFT code relaxed, mostly from a learned potential's proposal. Each element's binding energies are tied to one measured line, so the functionals' agreement on their size shows little, and it's their changes between members that test them. The runs have a frozen core, and on our test molecules r²SCAN's 2p shifts of Al, Si, P and S were on average 6 to 7% larger than all-electron PySCF's, by up to 0.6 eV, and some metals' were off by as large a share or more. A small shift whose initial- and final-state parts nearly cancel can be off by a larger one. A member with unlike atoms of an element gives the sort that its note names. Unless the quantity names an element, that atom can be of another element from one member to the next, as the one that binds comes first. Outside metals each face has its own zero, its vacuum level, so a change of binding energy between faces includes that of their potentials, and spectra wouldn't show it as it stands. Members can differ in their site and coverage, and their own records have the known errors."], "members": [{"member": "Ge(100)-(2×1), with one H on each dimer atom", "note": "3d5/2 of surface Ge bonded to 3 Ge, and to Si of the species; its sort is unchecked against measurements", "r²SCAN": 0.08, "HSE06": 0.11, "PBEsol": 0.06}, {"member": "Si(100)-(2×1), with one H on each dimer atom", "note": "2p3/2 of surface Si bonded to 3 Si, and to Si of the species; its sort is unchecked against measurements", "r²SCAN": 0.21, "HSE06": 0.25, "PBEsol": 0.2}, {"member": "Si₀.₅Ge₀.₅(100)-(2×1), with one H on each dimer atom", "note": "2p3/2 of surface Si bonded to Si and 2 Ge, and to Si of the species; its sort is unchecked against measurements", "r²SCAN": 0.13, "HSE06": 0.17, "PBEsol": 0.12}, {"member": "amorphous Al₂O₃ with 7.2 OH per nm²", "note": "1s of surface O bonded to Al, and to Si of the species; its own record has a doubt; its sort is unchecked against measurements", "r²SCAN": 0.16, "HSE06": 0.16, "PBEsol": 0.16}, {"member": "amorphous InGaZnO₄ with 6.9 OH per nm²", "note": "1s of surface O bonded to Ga, and to Si of the species; its sort is unchecked against measurements", "r²SCAN": 1.91, "HSE06": 1.94, "PBEsol": 1.79}, {"member": "amorphous SiO₂ with 4.1 OH per nm²", "note": "1s of surface O bonded to Si, and to Si of the species; its sort is unchecked against measurements", "r²SCAN": 0.09, "HSE06": 0.09, "PBEsol": 0.09}, {"member": "hydroxylated anatase TiO₂(001), with 4.7 terminal OH per nm²", "note": "1s of surface O bonded to Ti, and to Si of the species; its own record has a doubt; its sort is unchecked against measurements", "r²SCAN": 1.07, "HSE06": 1.0, "PBEsol": 1.06}, {"member": "hydroxylated bixbyite In₂O₃(111), with 3.4 bridging OH per nm²", "note": "1s of surface O bonded to 3 In, and to Si of the species; its own record has a doubt; its sort is unchecked against measurements", "r²SCAN": 1.33, "HSE06": 1.34, "PBEsol": 1.22}, {"member": "hydroxylated hexagonal La₂O₃(0001), with 10.0 OH per nm²", "note": "1s of surface O bonded to 3 La, and to Si of the species; its own record has a doubt; its sort is unchecked against measurements. Its energy was slow to settle, as La₂O₃'s is without a hole too.", "r²SCAN": 1.89, "HSE06": 1.94, "PBEsol": 1.72}, {"member": "hydroxylated monoclinic HfO₂(-111), with 2.3 terminal OH and 2.3 bridging OH per nm²", "note": "4f7/2 of surface Hf bonded to 6 O, and to Cl of the species; its own record has a doubt; its sort is unchecked against measurements. Its energy was slow to settle, probably as electrons drifted into a level that the hole pulls down, so every functional's value may include some or all of that transfer.", "HSE06": 0.2, "PBEsol": 0.16}, {"member": "hydroxylated monoclinic HfO₂(001), with 7.6 bridging OH per nm²", "note": "1s of surface O bonded to 2 Hf, and to Si of the species; its own record has a doubt; its sort is unchecked against measurements", "r²SCAN": 0.24, "HSE06": 0.23, "PBEsol": 0.21}, {"member": "hydroxylated rutile SnO₂(110), with 4.7 terminal OH and 4.7 bridging OH per nm²", "note": "1s of surface O bonded to Sn, and to Si of the species; its sort is unchecked against measurements", "r²SCAN": 0.3, "HSE06": 0.25, "PBEsol": 0.3}, {"member": "hydroxylated wurtzite ZnO(10-10), with 3.0 terminal OH, 3.0 bridging OH and 3.0 H₂O per nm²", "note": "1s of surface O bonded to Zn, and to Si of the species; its sort is unchecked against measurements", "r²SCAN": 0.74, "HSE06": 0.76, "PBEsol": 0.67}, {"member": "hydroxylated α-Al₂O₃(0001), with 15.3 bridging OH per nm²", "note": "1s of surface O bonded to 2 Al, and to Si of the species; its own record has a doubt; its sort is unchecked against measurements", "r²SCAN": 0.27, "HSE06": 0.29, "PBEsol": 0.26}, {"member": "hydroxylated β-Ga₂O₃(010), with 5.8 terminal OH and 5.8 bridging OH per nm²", "note": "1s of surface O bonded to 2 Ga, and to Si of the species; its sort is unchecked against measurements", "r²SCAN": 0.51, "HSE06": 0.51, "PBEsol": 0.52}, {"member": "zinc-blende ZnS(110), with one H₂S for each top Zn, a third of them split into SH and H", "note": "2p3/2 of surface S bonded to Zn, and to Si of the species; its sort is unchecked against measurements", "r²SCAN": 0.16, "PBEsol": 0.15}, {"member": "α-cristobalite SiO₂(101) with 4.9 single silanols per nm²", "note": "1s of surface O bonded to Si, and to Si of the species; its own record has a doubt; its sort is unchecked against measurements", "r²SCAN": 0.25, "HSE06": 0.25, "PBEsol": 0.26}, {"member": "α-quartz SiO₂(0001) with 9.7 geminal silanols per nm²", "note": "1s of surface O bonded to Si, and to Si of the species; its sort is unchecked against measurements", "r²SCAN": 0.26, "HSE06": 0.26, "PBEsol": 0.27}, {"member": "β-Si₃N₄(0001) with 6.0 NH₂ and 6.0 NH per nm²", "note": "1s of surface N bonded to H and Si, and to Si of the species; its own record has a doubt; its sort is unchecked against measurements", "r²SCAN": 1.32, "HSE06": 1.33, "PBEsol": 1.25}]}]}